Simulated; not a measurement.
{"formula": "Cr2(SO4)3", "space_group": "R-3", "property": "relaxed structure and ground state", "method": {"name": "r²SCANh", "program": "dft", "in_general": "The crystal is relaxed with density functional theory in a plane-wave PAW code, using r²SCANh, a hybrid of r²SCAN with a tenth of exact exchange, with spin. DFT starts from a learned potential's guess (PET-MAD or PET-OMat) where that lies near the starting structure, and from the starting structure too where the guess goes far. A few collinear magnetic orders are tried wherever a moment survives, and the relaxation keeps the starting symmetry unless such an order lowers it. All this is at 0 K, for perfectly ordered crystals, without zero-point energy, spin–orbit coupling, a Hubbard U or long-range dispersion forces. Here r²SCAN relaxes each crystal first and searches its magnetic orders. r²SCANh then relaxes it again on a coarser k-mesh, and its energy is corrected to the usual mesh by the change that r²SCAN shows between the two. That leaves an error of about 2 meV per atom in an insulator, and up to 20 in a metal. Where both functionals give a crystal no moments and a gap of over 0.15 eV, and r²SCAN shows that the coarser mesh displaces its structure, that is corrected in the same way."}, "values": {"volume_Å3_per_atom": 12.36, "density_g_per_cm3": 3.1, "formation_energy_eV_per_atom": -1.776, "band_gap_eV": 4.32, "least_direct_gap_eV": 4.38, "magnetic_order": "antiferromagnetic", "net_spin_moment_μB_per_formula_unit": 0.0, "largest_atomic_spin_moment_μB": 2.43}, "structure": {"cell": {"a": 8.131, "c": 22.014}, "sites": [["Cr", "6c", 0, 0, 0.144], ["Cr", "6c", 0, 0, 0.3488], ["S", "18f", 0.0023, 0.2904, 0.7493], ["O", "18f", 0.0091, 0.8039, 0.1929], ["O", "18f", 0.0343, 0.2055, 0.0892], ["O", "18f", 0.0838, 0.2254, 0.7015], ["O", "18f", 0.0846, 0.2282, 0.4003]], "relaxed_in": "r²SCANh", "starting_structure": "a measured one from the Crystallography Open Database", "before_relaxation": {"space_group": "R-3", "cell": {"a": 8.124, "c": 21.944}, "sites": [["Cr", "6c", 0, 0, 0.1439], ["Cr", "6c", 0, 0, 0.3492], ["S", "18f", 0.0023, 0.2908, 0.7493], ["O", "18f", 0.0073, 0.8036, 0.1927], ["O", "18f", 0.0349, 0.2049, 0.0891], ["O", "18f", 0.0824, 0.2252, 0.7009], ["O", "18f", 0.0849, 0.2271, 0.4008]]}}, "measured": ["Measured at an unlisted temperature: a = 8.124 Å and c = 21.944 Å (Zeitschrift für Kristallographie 204, 57, 1993; COD 9011500). The relaxed volume is 0.5% larger. In the measured cell, the relaxed fractional coordinates put every atom within 0.02 Å of its measured place."], "notes_on_the_results": {"notes": ["Relaxed Cr₂(SO₄)₃: space group R-3, 34 atoms in the primitive cell, 12.36 Å³ per atom, 3.10 g/cm³", "Neighbours: Cr1 and Cr2 have 6 O at 1.95 to 1.98 Å [CrO₆ octahedron, angles 84 to 97°]. S has 4 O (3 at 1.46 and 1 at 1.48 Å). O1, O2, O3 and O4 have 1 S at 1.46 to 1.48 Å and 1 Cr at 1.95 to 1.98 Å (S–O–Cr 137 to 153°).", "Formation energy: −1.776 eV per atom, from antiferromagnetic bcc Cr (space group Im-3m), orthorhombic S₈ (space group Fddd) and O₂ molecules.", "Magnetism: antiferromagnetic, with no net moment. Spins are opposed in all of the Cr1–Cr2 pairs at 4.51 Å and in all of the Cr2–Cr2 pairs at 4.74 Å. The spins form alternating (012) layers, 2.4 to 3.5 Å apart. The moments within atomic spheres, whose radii are about 0.4 of each atom's shortest bond and so grow with it, are Cr1 ±2.43, Cr2 ±2.43 μB. r²SCAN searched the magnetic orders from 19 collinear starts, and its best with opposed spins was then relaxed in r²SCANh, as were parallel spins. In r²SCANh it lies 2.8 meV per Cr below them. In r²SCAN itself, the best order with opposed spins lies 3.4 meV per Cr below parallel spins.", "r²SCAN had relaxed the crystal to 12.40 Å³ per atom.", "Band gap (r²SCANh): 4.32 eV, indirect, from the zone-boundary point k = (0.5, 0, 0.5) to the zone-boundary point k = (0, 0.5, 1). The least direct gap is 4.38 eV, at a point near k = (0, 0.28, 0.39). On this structure r²SCAN's gap is 2.93 eV, and its least direct gap is 2.97 eV. Here k is in the reciprocal axes of the conventional cell."]}, "run_times": {"this_calculation": ["The learned potential PET-OMat, first guess at the structure, which DFT may not use (34 atoms): 10 s on 4 vCPUs (AMD EPYC).", "r²SCAN single point, 19 runs (spin-polarised): from 4 s (34 atoms, 25 k-points) to 26 s (34 atoms, 98 k-points) on 16 vCPUs, summing to 4.0 min.", "r²SCAN single point, 9 runs (34 atoms, 16 k-points): from 7 s (light settings) to 11 s (spin-polarised) on 4 vCPUs (AMD EPYC), summing to 87 s.", "r²SCAN relaxation (34 atoms, 25 k-points, spin-polarised, 6 steps): 13 s on 16 vCPUs (Intel Xeon).", "r²SCANh single point, 2 runs (34 atoms, 16 k-points, spin-polarised): 46 to 51 s each on 16 vCPUs (AMD EPYC).", "PBEsol+U single point, 2 runs (34 atoms, 9 k-points, spin-polarised): 6 to 10 s each on 4 vCPUs (AMD EPYC).", "r²SCANh single point, 2 runs (34 atoms, 16 k-points, spin-polarised): 2.3 min each on 16 vCPUs (AMD EPYC).", "r²SCANh relaxation, 2 runs (34 atoms, 16 k-points, spin-polarised, 6 steps): 2.3 to 3.7 min each on 16 vCPUs (AMD EPYC).", "r²SCAN single point with band energies, 3 runs (34 atoms, 100 k-points, spin-polarised): from 23 s (bands at 15 k-points) to 42 s (bands at 59 k-points) on 16 vCPUs (AMD EPYC), summing to 1.7 min.", "r²SCANh single point with band energies (34 atoms, 16 k-points, bands at 2 k-points, spin-polarised): 87 s on 16 vCPUs (AMD EPYC).", "Together these used 5.3 vCPU-hours."]}}